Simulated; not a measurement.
{"formula": "PbAmI4", "space_group": "C2/m", "property": "magnetic ground state among collinear orders", "method": {"name": "r²SCAN+rVV10", "program": "dft", "known_error": "On compounds of Ce, Yb and the actinides in our tests, it told rightly whether a magnet has a net moment or is an antiferromagnet in 29 of 41, and gave moments to 30 of 43 that have no magnetic order."}, "notes": ["The moments are spins alone, and a site's is that within a sphere whose radius is about 0.4 of its atom's shortest bond.", "The values with spin–orbit coupling rest on a further run, with no atom moved and the spins started along c. All the others leave it out.", "Nearly all the compounds of Am from which the hull is built are copies of like elements' compounds, so a missing competing phase is likelier than usual.", "A partly filled 5f shell has several states in r²SCAN, and a calculation can end in one that is up to 0.1 eV per atom above the lowest, with another gap and another ranking of the magnetic orders. In our tests against measurement, r²SCAN bound trivalent americium too weakly, by about 0.8 eV for each Am atom, and tetravalent by 0.4. So it can make americium divalent where it really isn't.", "The moments on americium are the spins alone, without the orbital moment. In trivalent americium, the usual kind, the orbital moment cancels the spin, so americium may really have no moment.", "r²SCAN puts the filled 5f levels of americium too high and the empty ones too low, so the real gap may be much wider than r²SCAN's, as it was by 1.5 to 2 eV in our tests of three dioxides.", "With spin–orbit coupling a gap in r²SCAN+rVV10 is usually too narrow, so it needn't be nearer the real one than the gap without."], "caution": "Some of these results are doubtful; see the notes after them.", "structure": {"cell": {"a": 16.114, "b": 4.571, "c": 7.96, "beta": 119.44}, "sites": [["Pb", "2a", 0, 0, 0], ["Am", "2d", 0, 0.5, 0.5], ["I", "4i", 0.1317, 0, 0.7973], ["I", "4i", 0.3674, 0, 0.6994]], "relaxed_in": "r²SCAN+rVV10", "starting_structure": "a guess, made by putting other elements into another crystal's structure, with its cell estimated from like compounds, by learned potentials and a fit to DFT's volumes"}, "values": {"magnetic_order": "antiferromagnetic", "kind_of_order_is_decided_in_this_method": false, "net_moment_μB_per_formula_unit": 0.0, "site_moments_μB": {"Am": [6.7, -6.7]}, "with_spin_orbit": {"sizes_of_spin_moments_μB": {"Am": 6.5}}, "without_it_on_the_same_k_points": {"sizes_of_spin_moments_μB": {"Am": 6.7}}, "list_of_orders": [{"order": "the ground state's order (spins opposed in none of the Am–Am pairs at 4.57 Å, all at 7.96 Å and all at 8.38 Å)", "energy_meV_per_magnetic_atom": -0.3}, {"order": "spins opposed in none of the Am–Am pairs at 4.57 Å, all at 7.96 Å and half at 8.38 Å", "energy_meV_per_magnetic_atom": -0.3}, {"order": "spins opposed in none of the Am–Am pairs at 4.57 Å, all at 7.96 Å and none at 8.38 Å", "energy_meV_per_magnetic_atom": -0.2}, {"order": "spins opposed in none of the Am–Am pairs at 4.57 Å, half at 7.96 Å and all at 8.38 Å", "energy_meV_per_magnetic_atom": -0.2}, {"order": "parallel spins", "energy_meV_per_magnetic_atom": 0}, {"order": "spins opposed in all of the Am–Am pairs at 4.57 Å, none at 7.96 Å and half at 8.38 Å", "energy_meV_per_magnetic_atom": 8.4}]}, "ground_state": {"method": "r²SCAN+rVV10", "program": "dft", "energy_above_hull_meV_per_atom": 7}, "notes_on_the_results": {"notes": ["By their coarse meshes of k-points, the list's energies can be several meV off.", "The magnetic order is undecided, since the lowest states are too close to rank with confidence. One of them has a net moment of 7.0 μB per formula unit, and the values are for another. Spins are parallel out to 4.57 Å, and opposed in all of the Am–Am pairs at 7.96 Å and in all at 8.38 Å.", "This is the lowest state found from 14 collinear starts. The list's distances and energies, per Am, are from rougher runs with fewer k-points, on the structure relaxed from parallel spins. With the full k-points, and relaxed only where that promised a gain, this state lies 0.3 meV per Am below parallel spins. Relaxing this order promised next to no gain, so its structure is the one to which the parallel start relaxed. In the rougher runs, an opposed order at −0.2 meV per Am has a gap in r²SCAN+rVV10 that is 0.05 eV wider than parallel spins'. The list leaves out further states, from −0.1 up."]}}